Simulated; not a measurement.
{"formula": "Ca2CdBiSb", "space_group": "Cmc2_1", "property": "relaxed structure and formation energy", "method": {"name": "r²SCAN+rVV10", "program": "our DFT code"}, "notes": ["A learned potential took the relaxation's first steps, and DFT finished it. No distortion of lower symmetry was looked for, except any that an order of spins or orbitals brings, so the crystal may be unstable against one.", "The hull is built from a list of measured and predicted phases of these elements, in the same method. Most of those were relaxed by a learned potential and then loosely by DFT, which in a few left the potential's cell as it was.", "Without spin–orbit coupling, which lowers free atoms of Tl, Pb, Bi and Po, the cohesive energy is too high.", "A label such as Ca1 counts that element's sites, in the structure's order.", "Our list of phases has no other structure of this formula, so none was compared.", "Without spin–orbit coupling, the gap in r²SCAN+rVV10 of a compound of Pb, Bi or Po can be far wider than the real one, as it is in PbTe and Bi₂Te₃.", "With spin–orbit coupling a gap in r²SCAN+rVV10 is usually too narrow, so it needn't be nearer the real one than the gap without."], "caution": "Some of these results are doubtful; see the notes after them.", "values": {"formation_energy_eV_per_atom": -0.886, "energy_above_hull_meV_per_atom": 0, "cohesive_energy_eV_per_atom": 3.11, "band_gap_eV": 0.4, "gap_is_direct": false, "least_direct_gap_eV": 0.47, "density_g_per_cm3": 5.81, "volume_Å3_per_atom": 29.94, "magnetic_order": "none", "formation_energy_with_spin_orbit_eV_per_atom": -0.876, "band_gap_with_spin_orbit_eV": 0.0, "states_at_fermi_level_with_spin_orbit_per_eV_per_atom": null, "dimensions_of_bonding": 3, "is_polar": true, "nearest_neighbours_Å": {"Cd–Bi": 2.89, "Cd–Sb": 2.9, "Ca–Bi": 3.19}, "neighbours": {"Ca1": "1 Bi at 3.19 Å, 4 Sb (2 at 3.19 and 2 at 3.22 Å), 4 Cd (2 at 3.37 and 2 at 3.61 Å) and 3 Ca (2 at 3.71 and 1 at 3.79 Å)", "Ca2": "4 Bi (2 at 3.22, 1 at 3.57 and 1 at 3.72 Å), 2 Sb at 3.26 Å, 1 Ca at 3.79 Å and 1 Cd at 3.80 Å", "Cd": "2 Bi at 2.89 Å, 2 Sb at 2.90 and 3.00 Å and 5 Ca (2 at 3.37, 2 at 3.61 and 1 at 3.80 Å)", "Bi": "2 Cd at 2.89 Å (108° apart) and 5 Ca at 3.19 to 3.72 Å [1 more Ca at 4.13 Å]", "Sb": "2 Cd at 2.90 and 3.00 Å and 6 Ca (2 at 3.19, 2 at 3.22 and 2 at 3.26 Å)"}, "lowest_mixture_of_other_formulas": [{"formula": "Ca2CdBi2", "space_group": "Pnma", "share_of_atoms": 0.5, "formation_energy_eV_per_atom": -0.812, "structure_is_by_analogy": true}, {"formula": "Ca2CdSb2", "space_group": "Pnma", "share_of_atoms": 0.5, "formation_energy_eV_per_atom": -0.96, "structure_is_from": "the Materials Project"}], "energy_above_that_mixture_meV_per_atom": -1}, "structure": {"cell": {"a": 4.665, "b": 17.66, "c": 7.269}, "sites": [["Ca", "4a", 0, 0.0205, 0], ["Ca", "4a", 0, 0.1947, 0.3045], ["Cd", "4a", 0, 0.4025, 0.1709], ["Bi", "4a", 0, 0.1799, 0.7941], ["Sb", "4a", 0, 0.4335, 0.7787]], "relaxed_in": "r²SCAN+rVV10", "before_relaxation": {"source": "a calculated one from the Open Quantum Materials Database", "space_group": "Cmc2_1", "cell": {"a": 4.711, "b": 17.823, "c": 7.33}, "sites": [["Ca", "4a", 0, 0.0207, 0], ["Ca", "4a", 0, 0.1934, 0.3149], ["Cd", "4a", 0, 0.4014, 0.1704], ["Bi", "4a", 0, 0.1812, 0.8005], ["Sb", "4a", 0, 0.4332, 0.7771]]}}, "notes_on_the_results": {"notes": ["The values with spin–orbit coupling rest on a further run, with no atom moved. All the others leave it out. In our tests on six compounds, our DFT code and VASP differed by 0.01 eV per atom on average in the coupling's effect on the formation energy. Its states at the Fermi level have no value with spin–orbit coupling, since the mesh of k-points doesn't resolve so few.", "With a gap as narrow as this crystal's, r²SCAN+rVV10 can put the wrong valley lowest, as it does in Ge.", "The formation energy is relative to fcc Ca, hcp Cd, rhombohedral Bi and rhombohedral Sb.", "No moments survive from a start with parallel spins.", "The band gap is indirect, from Γ to the zone-boundary point k = (0, 1, 0). The least direct gap lies at Γ. Here k is in the reciprocal axes of the conventional cell.", "With spin–orbit coupling any gap is at most 0.04 eV."], "on_the_method": {"known_error": "On compounds with a large volume per atom in our tests, it missed measured formation enthalpies by 0.06 eV per atom and volumes by 1.7% on average. Its competing phases and elements may have used any of our builds. Put on one zero, their energies agreed within 0.13 meV per atom in nine of ten, but about one magnetic run in fifty ended in another state."}}, "run_times": {"relaxation_and_ground_state": ["The learned potential PET-MAD, first guess at the structure, which DFT may not use (10 atoms): 12 s on 4 vCPUs (AMD EPYC).", "Our DFT code, r²SCAN+rVV10 single point, 4 runs (10 atoms): from 16 s (48 k-points) to 46 s (192 k-points) on 4 vCPUs (Intel Xeon), summing to 1.9 min.", "Our DFT code, r²SCAN+rVV10 relaxation (10 atoms, 60 k-points, 6 steps): 10 s on 16 vCPUs (AMD EPYC).", "Our DFT code, r²SCAN+rVV10 single point with band energies (10 atoms, 120 k-points, bands at 102 k-points): 19 s on 16 vCPUs (Intel Xeon).", "Our DFT code, r²SCAN+rVV10 single point with band energies (10 atoms, 120 k-points, bands at 15 k-points): 36 s on 4 vCPUs (Intel Xeon).", "Our DFT code, r²SCAN+rVV10+SOC single point with band energies, 2 runs (10 atoms, 48 k-points): 17 s (with a search for the band edges over many further k-points) and 26 s (bands at 10 k-points) on 16 vCPUs.", "Our DFT code, r²SCAN+rVV10+SOC single point with density of states (10 atoms, 80 k-points, 640-point k-mesh for the density of states): 2.2 min on 16 vCPUs (AMD EPYC).", "Together these used 66 vCPU-minutes."]}}